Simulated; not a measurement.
{"film": "amorphous In–Zn oxide (In:Zn = 1:2)", "defect": "one added H", "series": "Added H atoms in amorphous In–Zn oxide (In:Zn = 1:2), from site to site", "method": "Plane-wave PAW DFT in our DFT code, at the one k-point (¼, ¼, ¼) and at the film's own fixed lattice. r²SCAN found the structures, with the middle of a smooth cutoff at 330 eV in the searches and then at 540 eV. HSE06, DD-PBE0 and HISS are single points at those structures, at 510 eV. DD-PBE0 has 1/ε∞ = 0.249 of exact exchange, by the film's calculated ε∞, and HISS is a double range-separated hybrid. An even number of electrons was relaxed without spin, and then tested for a lower magnetic state in r²SCAN, but in the hybrids only at saddles with a narrow gap. \"HSE06, relaxed\" is no single point, but has each structure converged again in HSE06. At each charge DFT relaxed starting structures about the site, and for a full shell that stayed there a learned potential proposed more. The lowest form at the site was taken, which needn't be the lowest in the cell. Where hops were searched, it then settled, step by step, into any lower minimum that it reaches with its electrons kept, either over less than 0.2 eV or, if that minimum is no hop away, by a way no higher than its lowest hop. Values are for the settled form unless they say otherwise. H was searched throughout one sphere, of radius 3.5 Å about an O, so its forms lie at different places. At +1 it's a hydroxyl. At −1 it was searched as H⁻ on metal, and separately as a hydroxyl beside two electrons that metals trap within 4.2 Å of the H, and a level takes the lower of those in each method unless it says otherwise. That second search mostly began by drawing two metals together as the O between them made way. It had no learned potential, hops or settling, so how fast its form arises is unknown, and charge 0 wasn't started from it. A hop moves an O or H by over 1.5 Å to another site, or changes what an H is bonded to. It keeps any trapped electrons at every minimum and saddle on its way, and in r²SCAN has a barrier back of at least 0.15 eV. Its barrier is r²SCAN's highest saddle over the start, with no zero-point energy or correction for images. Where it has several, those within 0.1 eV of that one were tested too, and some lower ones, as where its prefactor is large. Its rate adds the waiting time over any of them that lengthens the wait by a quarter or more in some method. An untested one may still be the slowest. A rate is along that one way, and counts no time in any minimum but the start. A hop's end may fall further. A single hop may be undone, so these aren't the activation energies of diffusion. Climbing-image nudged elastic bands (NEBs) ran towards the likeliest neighbouring minima. A saddle was sought at each hump, and any that converged was relaxed down both sides, until saddles, or NEBs with no hump, joined the two ends, or a few rounds had run. The lowest hops found are given, with each sort of end in turn. Rates are from harmonic transition-state theory with quantum modes and no thermal expansion, times Skodje and Truhlar's tunnelling factor for a parabolic barrier. A prefactor is one saddle's rate divided by exp(−barrier/kT), so it includes the zero-point energy, which the barrier leaves out. Every method's rate has r²SCAN's prefactor, in which any other mode within 15 cm⁻¹ of zero counts as 15. The modes are the whole cell's, at the lower cutoff. Structures and charges are r²SCAN's. In, Ga and Zn count as bonded to O within 2.65, 2.35 and 2.5 Å, and to H within 2.45, 2.2 and 2.25. A bond to O is broken or made if it passes that by 0.15 Å on both sides. Coordinates are in Å from the O, the vacant site, the H or the middle of two H.", "film's_making": "The film is modelled by 7 cubic, periodic and stoichiometric cells of 156 atoms, with no surface and no hydrogen of their own. A learned potential cooled each from a melt, at 10 K/ps from 1,900 to 700 K, at no pressure. 1 more of this film's cells was dropped for beginning to crystallise. r²SCAN relaxed the cells to zero pressure, though a cube keeps a shear stress of about 1 GPa, and aged them: it put a vacancy (neutral, and +2) or a proton at each O, or a hydride beside each metal atom, relaxed, undid that and relaxed again, and kept any form that was over 0.04 eV lower with no O–O or metal–metal bond. A wider search can still find lower ones. A sputtered or ALD film isn't made so, and its structure may differ.", "known_errors": "At 34 sites r²SCAN's search was repeated with twice the effort and another seed. Of their 50 lowest barriers, 37 stayed within 0.05 eV. The rest moved by a median of 24%, and three several-fold, mostly as the defect began in another form. At the full cutoff and with opposite finite differences, 12 hops' r²SCAN prefactors moved by 0.08 of a decade (root mean square; 20%), but the harmonic approximation itself wasn't tested. Converged again in cells eight times as large, in r²SCAN at the lower cutoff, 61 barriers moved by 0.10 eV (root mean square; 12% of their mean), and most where the defect rearranges the film widely. Nine more had saddles whose filled level lay over r²SCAN's conduction edge or within 0.3 eV of it, and at least four of those ionised. Even with their electrons kept at the defect, the nine fell by 25% on average (17% in HSE06 at those structures), and two by over 75%. At the same structures, 31 r²SCAN barriers differed in VASP by 0.05 eV (root mean square; 6%). Against the RPA at the same structures, 36 barriers of defects with H were on average 12% lower in r²SCAN, and 7 to 8% in HSE06 and DD-PBE0, while HISS's scattered by 12%. For 24 of bare vacancies, the root mean square difference was 5% in HSE06 and DD-PBE0, 10% in r²SCAN and 14% in HISS. ", "lab_check": "We found no measurement of single hops in a film, or of H⁻'s, so only H⁺'s long-range diffusion was tested. For H⁺ in crystalline In₂O₃, HSE06's diffusivity at 450 °C was 6 times the measured one, within our bar of 30 times, but its activation energy was 44% (0.21 eV) too high, which misses our bar of 25%. In amorphous InGaZnO₄, HSE06's diffusivity (a geometric mean of eight cells) was off from four measured ones by a factor of 12 (from the logarithms' root mean square), within the bar of 30, being about 12 times too low at 100 °C and 19 times too high at 400. Its activation energy was 54% (0.44 eV) over the slope through those four, which misses the bar of 25%, and the other methods' were 46 to 68% over. The search was widened after the first comparison, in which HSE06 had a factor of 14 and 61%. The four are from one study, by way of a later paper's figure, of films rich in H whose ratio we took to be 1:1:1, and don't lie on one line: deuterium's slope up to 200 °C is 0.89 eV, and H's from 300 °C is 1.29. In crystalline ZnO, where we set no bar as measured slopes disagree, HSE06's diffusivity at 300 °C was about 85 times two measured ones, which traps may lower. Models of films' anneals and transistors' drift that were built on like calculations have missed their tests against measurements.", "cell": {"atoms": "In24 Zn48 O84", "side_Å": 12.44, "film's_density_g/cm³": 6.17}, "site": "cell 3, site 136, an O that was chosen at random, apart from its cell's others", "charges": [{"charge": "+1", "start": {"hydrogen_is": "a hydroxyl", "hydrogen": [{"nearest_O_Å": 0.974, "next_O_Å": 1.98, "between_those_O_Å": 2.72, "nearest_O's_metals": "Zn at 2.04 Å (4 O), In at 2.16 Å (6 O), Zn at 2.20 Å (5 O)", "Bader_charge_e": 0.57}]}, "search": "16 relaxations at neighbouring places, 27 NEBs and 35 saddles", "hops": [{"hop": "the proton moves to another O", "saddles_on_the_way": 1, "H_moves_Å": [1.19], "film's_change": {"furthest_move": "O by 0.34 Å", "bonds_broken": "2 Zn–O"}, "saddle": {"its_unstable_mode_moves_most": "H", "hydrogen": [{"nearest_O_Å": 1.231, "next_O_Å": 1.23, "between_those_O_Å": 2.44, "nearest_O's_metals": "Zn at 2.01 Å (4 O), Zn at 2.04 Å (4 O), In at 2.33 Å (6 O)", "Bader_charge_e": 0.6}], "atoms_within_3.5_Å_of_the_moving_H_xyz": "H 0.00 0.00 0.00; O -0.63 0.83 -0.65; O 0.91 -0.63 0.54; Zn 1.92 0.52 -0.84; Zn 0.10 2.23 0.64; Zn -0.97 -1.51 -1.57; Zn -2.59 0.74 -0.18; Zn 1.02 -2.65 0.45; In 1.40 -0.02 2.55; O 1.84 2.36 -0.15; O 0.64 -2.62 -1.53; O -2.56 0.32 1.74; O -1.51 -2.73 0.21; O 0.36 1.90 2.54; In -0.33 1.44 -2.88; O -2.87 -0.84 -1.32; In -2.04 -1.73 1.99; O -0.58 -0.59 -3.24; O -0.62 -0.71 3.28; O 1.78 1.35 -2.69", "imaginary_wavenumber_cm⁻¹": 1032}, "end": {"hydrogen_is": "a hydroxyl", "hydrogen": [{"nearest_O_Å": 0.991, "next_O_Å": 1.8, "between_those_O_Å": 2.74, "nearest_O's_metals": "Zn at 2.03 Å (4 O), Zn at 2.10 Å (5 O), In at 2.30 Å (6 O)", "Bader_charge_e": 0.58}]}, "end_over_the_start_eV": {"r²SCAN": 0.07, "HSE06": 0.07, "DD-PBE0": 0.07, "HISS": 0.1, "HSE06, relaxed": 0.07}, "barrier_eV": {"r²SCAN": 0.28, "HSE06": 0.3, "DD-PBE0": 0.3, "HISS": 0.38, "HSE06, relaxed": 0.3}, "barrier's_range_across_methods": {"eV": 0.1, "percent_of_their_mean": 33}, "zero-point_change_eV": -0.13, "rates": {"100 °C": {"prefactor_THz": 410.0, "log10_of_the_rate_per_second": {"r²SCAN": 10.9, "HSE06": 10.6, "DD-PBE0": 10.5, "HISS": 9.5, "HSE06, relaxed": 10.6}, "range_in_decades": 1.4, "H's_rate_over_D's": 4.6}, "250 °C": {"prefactor_THz": 110.0, "log10_of_the_rate_per_second": {"r²SCAN": 11.4, "HSE06": 11.2, "DD-PBE0": 11.1, "HISS": 10.4, "HSE06, relaxed": 11.2}, "range_in_decades": 1.0, "H's_rate_over_D's": 3.0}, "400 °C": {"prefactor_THz": 57.0, "log10_of_the_rate_per_second": {"r²SCAN": 11.7, "HSE06": 11.5, "DD-PBE0": 11.5, "HISS": 10.9, "HSE06, relaxed": 11.5}, "range_in_decades": 0.8, "H's_rate_over_D's": 2.4}}}, {"hop": "the proton moves to another O", "saddles_on_the_way": 2, "H_moves_Å": [2.51], "film's_change": {"furthest_move": "Zn by 1.18 Å", "move_over_0.5_Å": "5 Zn and 3 O", "bonds_broken": "8 Zn–O", "bonds_made": "2 In–O and 6 Zn–O"}, "saddle": {"its_unstable_mode_moves_most": "H", "hydrogen": [{"nearest_O_Å": 1.195, "next_O_Å": 1.28, "between_those_O_Å": 2.45, "nearest_O's_metals": "Zn at 2.04 Å (4 O), Zn at 2.07 Å (4 O), In at 2.20 Å (6 O)", "Bader_charge_e": 0.61}], "atoms_within_3.5_Å_of_the_moving_H_xyz": "H 0.00 0.00 0.00; O 0.32 0.69 0.92; O -0.16 -0.54 -1.15; Zn -1.70 0.62 -1.36; Zn 1.11 -1.04 1.75; Zn 0.71 2.20 -0.40; O -2.29 -0.94 0.46; In 2.00 -0.50 -1.67; O 2.36 -1.37 0.27; O 2.31 1.57 -1.26; O -1.27 2.74 -0.64; Zn -1.46 -2.67 0.79; O 0.26 -2.77 1.91; In 0.65 1.77 2.81; In -0.74 -2.35 -2.37", "imaginary_wavenumber_cm⁻¹": 1009}, "end": {"hydrogen_is": "a hydroxyl", "hydrogen": [{"nearest_O_Å": 0.987, "next_O_Å": 1.78, "between_those_O_Å": 2.62, "nearest_O's_metals": "Zn at 1.97 Å (4 O), In at 2.22 Å (6 O), In at 2.37 Å (6 O)", "Bader_charge_e": 0.6}]}, "end_over_the_start_eV": {"r²SCAN": -0.15, "HSE06": -0.14, "DD-PBE0": -0.14, "HISS": -0.13, "HSE06, relaxed": -0.14}, "barrier_eV": {"r²SCAN": 0.36, "HSE06": 0.43, "DD-PBE0": 0.43, "HISS": 0.53, "HSE06, relaxed": 0.43}, "barrier's_range_across_methods": {"eV": 0.17, "percent_of_their_mean": 38}, "zero-point_change_eV": -0.16, "other_saddles_that_slow_it": [{"over_r²SCAN's_highest_eV": {"r²SCAN": -0.06, "HSE06": -0.1, "DD-PBE0": -0.11, "HISS": -0.22}, "imaginary_wavenumber_cm⁻¹": 61, "zero-point_change_eV": -0.01, "prefactor_THz": {"100 °C": 9.2, "250 °C": 9.7, "400 °C": 10.0}}], "rates": {"100 °C": {"prefactor_THz": 1700.0, "log10_of_the_rate_per_second": {"r²SCAN": 8.9, "HSE06": 8.6, "DD-PBE0": 8.6, "HISS": 8.0, "HSE06, relaxed": 8.5}, "range_in_decades": 0.9, "H's_rate_over_D's": 1.2}, "250 °C": {"prefactor_THz": 390.0, "log10_of_the_rate_per_second": {"r²SCAN": 10.1, "HSE06": 9.8, "DD-PBE0": 9.8, "HISS": 9.4, "HSE06, relaxed": 9.8}, "range_in_decades": 0.7, "H's_rate_over_D's": 1.2}, "400 °C": {"prefactor_THz": 190.0, "log10_of_the_rate_per_second": {"r²SCAN": 10.7, "HSE06": 10.5, "DD-PBE0": 10.5, "HISS": 10.1, "HSE06, relaxed": 10.5}, "range_in_decades": 0.5, "H's_rate_over_D's": 1.2}}, "notes": ["Its rates, and H's over D's (in r²SCAN), count the other saddle given too, while the barrier and the prefactor beside them are those of r²SCAN's highest alone. A height over it is from single points at both saddles, as the search left them, with spin tested only at a narrow gap. Relaxed HSE06 takes HSE06's."]}, {"hop": "the proton moves to another O", "saddles_on_the_way": 2, "H_moves_Å": [2.47], "film's_change": {"furthest_move": "Zn by 1.18 Å", "move_over_0.5_Å": "5 Zn, 3 O and 1 In", "bonds_broken": "8 Zn–O", "bonds_made": "2 In–O and 6 Zn–O"}, "saddle": {"its_unstable_mode_moves_most": "H", "hydrogen": [{"nearest_O_Å": 1.241, "next_O_Å": 1.25, "between_those_O_Å": 2.49, "nearest_O's_metals": "Zn at 2.02 Å (4 O), Zn at 2.05 Å (4 O), In at 2.16 Å (6 O)", "Bader_charge_e": 0.61}], "atoms_within_3.5_Å_of_the_moving_H_xyz": "H 0.00 0.00 0.00; O 1.00 0.68 0.27; O -1.01 -0.72 -0.14; Zn 1.96 -1.02 0.90; Zn -0.78 0.59 -2.25; In -1.96 0.14 1.53; O 0.64 -0.66 -2.33; Zn -0.49 -2.65 -0.03; Zn 1.48 2.06 -1.13; In 1.46 1.74 2.10; O -0.42 2.73 -1.43; O -0.53 1.14 2.85; O 1.16 -2.78 1.15; O -2.37 2.21 1.16; O -2.68 1.05 -1.91", "imaginary_wavenumber_cm⁻¹": 1116}, "end": {"hydrogen_is": "a hydroxyl", "hydrogen": [{"nearest_O_Å": 1.014, "next_O_Å": 1.6, "between_those_O_Å": 2.59, "nearest_O's_metals": "Zn at 2.03 Å (4 O), In at 2.16 Å (5 O), In at 2.33 Å (6 O)", "Bader_charge_e": 0.62}]}, "end_over_the_start_eV": {"r²SCAN": -0.09, "HSE06": -0.08, "DD-PBE0": -0.08, "HISS": -0.07, "HSE06, relaxed": -0.08}, "barrier_eV": {"r²SCAN": 0.45, "HSE06": 0.5, "DD-PBE0": 0.5, "HISS": 0.61, "HSE06, relaxed": 0.49}, "barrier's_range_across_methods": {"eV": 0.16, "percent_of_their_mean": 31}, "zero-point_change_eV": -0.15, "other_saddles_that_slow_it": [{"over_r²SCAN's_highest_eV": {"r²SCAN": -0.15, "HSE06": -0.18, "DD-PBE0": -0.18, "HISS": -0.3}, "imaginary_wavenumber_cm⁻¹": 61, "zero-point_change_eV": -0.01, "prefactor_THz": {"100 °C": 9.2, "250 °C": 9.7, "400 °C": 10.0}}], "rates": {"100 °C": {"prefactor_THz": 2900.0, "log10_of_the_rate_per_second": {"r²SCAN": 8.8, "HSE06": 8.4, "DD-PBE0": 8.4, "HISS": 7.2, "HSE06, relaxed": 8.5}, "range_in_decades": 1.6, "H's_rate_over_D's": 2.4}, "250 °C": {"prefactor_THz": 610.0, "log10_of_the_rate_per_second": {"r²SCAN": 9.9, "HSE06": 9.6, "DD-PBE0": 9.6, "HISS": 8.9, "HSE06, relaxed": 9.7}, "range_in_decades": 1.1, "H's_rate_over_D's": 1.8}, "400 °C": {"prefactor_THz": 290.0, "log10_of_the_rate_per_second": {"r²SCAN": 10.6, "HSE06": 10.4, "DD-PBE0": 10.4, "HISS": 9.8, "HSE06, relaxed": 10.4}, "range_in_decades": 0.8, "H's_rate_over_D's": 1.5}}, "notes": ["Its rates, and H's over D's (in r²SCAN), count the other saddle given too, while the barrier and the prefactor beside them are those of r²SCAN's highest alone. A height over it is from single points at both saddles, as the search left them, with spin tested only at a narrow gap. Relaxed HSE06 takes HSE06's."]}]}, {"charge": "−1", "start": {"hydrogen_is": "H on metal", "hydrogen": [{"nearest_O_Å": 2.607, "its_metals": "Zn at 1.82 Å (4 O), In at 1.96 Å (5 O)", "Bader_charge_e": -0.47}]}, "search": "22 relaxations at neighbouring places, 15 NEBs and 23 saddles", "ionising": "It can give electrons to the conduction band, as it becomes a hydroxyl. In r²SCAN the lowest such way found has its top 1.20 eV over the start. That is only an upper bound, and has no rate, since the band lies well over its true edge at this k-point.", "hops": [{"hop": "H moves among the metals", "saddles_on_the_way": 1, "H_moves_Å": [2.48], "film's_change": {"furthest_move": "O by 1.36 Å", "move_over_0.5_Å": "1 O and 1 Zn", "bonds_broken": "2 Zn–O", "bonds_made": "1 Zn–O"}, "saddle": {"its_unstable_mode_moves_most": "H", "hydrogen": [{"nearest_O_Å": 2.568, "its_metals": "Zn at 1.67 Å (4 O)", "Bader_charge_e": -0.47}], "atoms_within_3.5_Å_of_the_moving_H_xyz": "H 0.00 0.00 0.00; Zn 1.11 -1.25 -0.05; Zn 1.14 1.48 1.34; Zn -1.81 1.47 -0.19; Zn -1.07 -1.08 -2.07; O 2.24 -0.14 1.25; O -2.37 -0.12 -0.99; O -0.76 2.12 1.28; O -0.01 -2.49 -1.14; Zn -0.86 -1.81 2.08; O 2.68 -1.07 -1.30; O -0.03 0.17 -3.21; In 2.06 0.60 -2.53; Zn -3.10 -1.19 0.36; O 0.91 -2.47 2.11; Zn -1.13 1.15 3.02; O 0.84 0.92 3.26", "imaginary_wavenumber_cm⁻¹": 282}, "end": {"hydrogen_is": "H on metal", "hydrogen": [{"nearest_O_Å": 2.56, "its_metals": "Zn at 1.65 Å (3 O), Zn at 1.85 Å (4 O)", "Bader_charge_e": -0.43}]}, "end_over_the_start_eV": {"r²SCAN": 0.43, "HSE06": 0.33, "DD-PBE0": 0.33, "HISS": 0.14, "HSE06, relaxed": 0.33}, "barrier_eV": {"r²SCAN": 0.86, "HSE06": 0.77, "DD-PBE0": 0.77, "HISS": 0.63, "HSE06, relaxed": 0.78}, "barrier's_range_across_methods": {"eV": 0.23, "percent_of_their_mean": 30}, "zero-point_change_eV": 0.03, "rates": {"100 °C": {"prefactor_THz": 1.3, "log10_of_the_rate_per_second": {"r²SCAN": 0.4, "HSE06": 1.7, "DD-PBE0": 1.7, "HISS": 3.6, "HSE06, relaxed": 1.6}, "range_in_decades": 3.1, "H's_rate_over_D's": 1.5}, "250 °C": {"prefactor_THz": 1.6, "log10_of_the_rate_per_second": {"r²SCAN": 3.9, "HSE06": 4.8, "DD-PBE0": 4.8, "HISS": 6.1, "HSE06, relaxed": 4.7}, "range_in_decades": 2.2, "H's_rate_over_D's": 1.4}, "400 °C": {"prefactor_THz": 1.8, "log10_of_the_rate_per_second": {"r²SCAN": 5.8, "HSE06": 6.5, "DD-PBE0": 6.5, "HISS": 7.5, "HSE06, relaxed": 6.4}, "range_in_decades": 1.7, "H's_rate_over_D's": 1.4}}}, {"hop": "H moves among the metals", "saddles_on_the_way": 1, "H_moves_Å": [3.08], "film's_change": {"furthest_move": "O by 1.86 Å", "move_over_0.5_Å": "2 O and 1 In", "bonds_broken": "1 Zn–O", "bonds_made": "1 In–O and 1 Zn–O"}, "saddle": {"its_unstable_mode_moves_most": "H", "hydrogen": [{"nearest_O_Å": 2.431, "its_metals": "Zn at 1.95 Å (3 O), Zn at 2.09 Å (4 O), In at 2.20 Å (5 O)", "Bader_charge_e": -0.49}], "atoms_within_3.5_Å_of_the_moving_H_xyz": "H 0.00 0.00 0.00; Zn -1.04 -1.17 -1.17; Zn 0.95 -1.55 1.03; In 1.61 0.50 -1.41; O -0.35 0.17 -2.40; Zn -1.93 1.40 0.92; O -0.26 -2.62 -0.10; O 2.46 -1.21 -0.30; O 1.76 -0.18 2.16; O -1.87 -0.11 2.14; Zn 0.97 1.57 2.36; O -1.91 2.27 -0.81; O -0.85 2.29 2.27; O 1.24 2.59 -1.79; Zn -1.88 1.34 -2.55; O 3.13 1.54 -0.18", "imaginary_wavenumber_cm⁻¹": 150}, "end": {"hydrogen_is": "H on metal", "hydrogen": [{"nearest_O_Å": 2.529, "its_metals": "Zn at 1.66 Å (3 O), Zn at 1.79 Å (4 O), Zn at 1.93 Å (4 O)", "Bader_charge_e": -0.45}]}, "end_over_the_start_eV": {"r²SCAN": 0.24, "HSE06": 0.27, "DD-PBE0": 0.27, "HISS": 0.21, "HSE06, relaxed": 0.26}, "barrier_eV": {"r²SCAN": 0.94, "HSE06": 0.96, "DD-PBE0": 0.97, "HISS": 1.02, "HSE06, relaxed": 0.97}, "barrier's_range_across_methods": {"eV": 0.08, "percent_of_their_mean": 8}, "zero-point_change_eV": -0.03, "rates": {"100 °C": {"prefactor_THz": 21.0, "log10_of_the_rate_per_second": {"r²SCAN": 0.6, "HSE06": 0.3, "DD-PBE0": 0.3, "HISS": -0.4, "HSE06, relaxed": 0.2}, "range_in_decades": 1.1, "H's_rate_over_D's": 1.3}, "250 °C": {"prefactor_THz": 18.0, "log10_of_the_rate_per_second": {"r²SCAN": 4.2, "HSE06": 4.0, "DD-PBE0": 3.9, "HISS": 3.4, "HSE06, relaxed": 3.9}, "range_in_decades": 0.8, "H's_rate_over_D's": 1.2}, "400 °C": {"prefactor_THz": 16.0, "log10_of_the_rate_per_second": {"r²SCAN": 6.2, "HSE06": 6.0, "DD-PBE0": 6.0, "HISS": 5.6, "HSE06, relaxed": 5.9}, "range_in_decades": 0.6, "H's_rate_over_D's": 1.2}}}]}], "note_on_the_runs": "A run of rough relaxations has up to four, with the time of all and the steps of the longest.", "run_times": ["rough r²SCAN relaxations of a search, in our DFT code, 10 runs (157 atoms): 69 to 356 s each on 8 vCPUs (AMD EPYC).", "rough r²SCAN bands, with their saddles and descents, in our DFT code, 42 runs (157 atoms): 111 to 1,931 s each on 8 vCPUs (AMD EPYC).", "r²SCAN saddle search and single point, in our DFT code, 6 runs (157 atoms): 154 to 459 s each on 8 vCPUs (AMD EPYC).", "single points in HSE06, DD-PBE0, HISS, with the search for lower states, in our DFT code, 10 runs (157 atoms): 33 to 40 s each on one H200.", "HSE06 saddle search and single point, in our DFT code, 5 runs (157 atoms): 22 to 31 s each on one H200.", "r²SCAN relaxation and single point, in our DFT code, 5 runs (157 atoms): 125 to 182 s each on 8 vCPUs (AMD EPYC).", "HSE06 relaxation and single point, in our DFT code, 5 runs (157 atoms): 18 to 23 s each on one H200.", "the whole cell's rough r²SCAN force constants, by finite differences, in our DFT code, 7 runs (157 atoms): 136 to 203 s each on one H200.", "the whole cell's rough r²SCAN force constants, by finite differences, in our DFT code (157 atoms): 170 s on one H100.", "single points in r²SCAN, HSE06, DD-PBE0, HISS, with the search for lower states, in our DFT code, 3 runs (157 atoms): 44 to 60 s each on one H100."]}